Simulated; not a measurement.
{"material": "amorphous SiO₂/largely crystalline HfO₂ with an oxide layer of 50% Mg and 50% Sr", "family": "dipole layers between amorphous silica and largely crystalline hafnia", "design": {"dopant": "Mg", "codopant": "Sr", "share": 50}, "added_cations_1e14_per_cm2": {"Mg": 3.63, "Sr": 3.63}, "method": "Learned potentials made this structure. NEP89 quenched the two films, and PET-MAD relaxed them, and then, with every mass set to 25 u, melted the middle of the stack at 5000 K, held it at 3200 K for 4.5 ps, cooled it to 1400 K in 9 ps and then to 100 K, and relaxed it. r²SCAN at 500 eV (PAW, Γ point, dipole correction) then relaxed it for up to 12 steps, towards 0.12 eV/Å. Atoms tagged 0 stayed where the potentials put them, and those tagged 2 moved as one body. The undoped stacks' and crystalline oxides' values were calculated beforehand in the DFT code, with the same PAW files. A threshold shift is the vacuum step of a blank, which is the same stack with a layer of HfO₂, less this stack's.", "check_against_measurements": "This method missed its check: for six elements, differences between mean shifts were 0.32 V off, where 0.25 was allowed and predicting no change gives 0.44. That supports a large change's direction, and not its size. The other quantities are unchecked. Measured with Sr alone, in other stacks: the most negative of five caps of unknown dose (Kirsch et al., Applied Physics Letters, 2008), whose shifts were 0.25 to 0.6 V in size (Sivasubramani et al., VLSI Symposium 2007).", "limits": "There is no silicon channel, gate metal or fixed charge, and the layer was put at the interface by hand. The potentials have no explicit long-range electrostatics. PET-MAD's energies favour large dipoles more than r²SCAN's do, so it probably exaggerates differences between layers. The slab's free faces can set its gap. The melt's height is fixed by an assumed volume for each oxide, which the added thickness mostly repeats.", "note": "This is one small glass. Its step scatters from glass to glass by 0.6 to 1.2 V, depending on the layer, so only the mean of many is a prediction. A state's shares are as the DFT code divides it among the atoms, and another division would give other shares.", "zero_of_the_shifts": "The blank only adds HfO₂ to HfO₂, which should shift nothing, yet its vacuum step lies 0.26 ± 0.05 V from that of the stack with no layer, for an unknown cause. So the zero of these shifts is unsure by about that much, and those from the blank were mostly more negative than the measured ones.", "threshold_shift_of_all_cells_V": {"mean": -0.717, "standard_error": 0.08, "cells": 128, "mean_from_the_stack_with_no_layer": -0.452}, "r2SCAN": {"vacuum_step_hafnia_less_silica_eV": -1.692, "slab_gap_eV": 3.679, "highest_filled_state_shares": {"O": 0.95, "Si": 0.02, "Hf": 0.03, "Sr": 0.0, "Mg": 0.0}, "lowest_empty_state_shares": {"O": 0.46, "Si": 0.0, "Hf": 0.54, "Sr": 0.0, "Mg": 0.0}, "threshold_shift_V": 0.017, "largest_force_left_eV_per_angstrom": 0.076, "dopants": {"Mg": {"effective_coordination_number": 4.56, "oxygen_bond_angstrom": 2.023, "share_of_its_oxygens_on_Si": 0.8, "share_of_its_oxygens_on_Hf": 0.27}, "Sr": {"effective_coordination_number": 5.36, "oxygen_bond_angstrom": 2.607, "share_of_its_oxygens_on_Si": 0.7, "share_of_its_oxygens_on_Hf": 0.48}}, "Si_O_Si_bridges": 38, "oxygens_on_one_Si": 20, "O_O_bonds": 0}, "structure_from_the_learned_potentials": {"cell_angstrom": [10.5, 10.5, 29.0], "elements": "O O O Si O O O Si Si Si O O O O Si O O O O O O O O O O Si Si O O O Si Si O Si O O Si O O O Si Si Si O Si O O Si O O O O O O O O Si O Si O O Si Si O Si O Si Si O Si O O O Hf O O Hf O O Hf O O O Hf O O Hf Hf Hf O O Hf Hf O O O Hf Hf O O O O O O O Hf O Hf Hf Hf O O O O O O O Hf O O Hf O O Hf O Hf O O O Hf Hf O Hf O O O O O O O O Hf Hf O O Sr Mg Sr Mg Sr Sr Mg O O O O O O O Mg", "tags": "1001110110101101100000101001101011100010000010100111001000101100001101112212211111121222211122112122221221111212122211112211211111112121122221211111111111111111", "positions_angstrom": [[8.374, 6.751, 11.751], [8.244, 7.063, 5.324], [1.873, 1.411, 7.143], [4.804, 10.161, 15.762], [1.024, 5.679, 15.691], [2.324, 6.398, 10.349], [1.326, 9.439, 7.412], [6.99, 6.208, 11.1], [9.992, 2.72, 9.774], [7.905, 9.722, 8.619], [5.961, 0.032, 16.928], [9.821, 8.393, 6.602], [9.708, 6.546, 14.143], [0.973, 2.749, 10.348], [4.308, 3.884, 6.532], [1.785, 3.107, 12.827], [5.659, 3.218, 10.372], [9.495, 9.501, 8.949], [7.973, 9.884, 5.408], [5.726, 4.216, 5.809], [7.394, 2.097, 5.676], [3.8, 10.243, 7.637], [6.712, 4.863, 11.997], [7.485, 3.846, 7.725], [7.353, 5.83, 9.532], [7.238, 3.66, 6.112], [0.405, 1.994, 6.892], [2.976, 1.236, 11.428], [4.797, 3.468, 13.031], [1.698, 5.361, 7.879], [8.951, 7.533, 13.038], [2.68, 9.256, 8.26], [3.238, 3.796, 10.646], [2.15, 10.345, 11.235], [9.023, 1.785, 10.702], [7.784, 0.582, 7.738], [1.443, 4.853, 6.348], [3.001, 4.612, 5.838], [3.293, 10.103, 16.326], [8.394, 4.509, 5.334], [8.338, 4.94, 8.583], [3.43, 1.327, 7.533], [1.965, 6.646, 8.818], [0.536, 7.417, 8.875], [4.975, 7.276, 16.089], [4.382, 4.26, 8.136], [9.346, 4.193, 9.614], [0.031, 8.687, 8.005], [7.431, 8.528, 7.581], [2.352, 9.735, 9.753], [10.164, 8.37, 12.295], [4.59, 7.81, 17.617], [0.649, 3.451, 6.256], [0.347, 5.81, 5.545], [7.393, 9.755, 10.131], [4.195, 2.248, 6.445], [9.213, 5.822, 5.86], [9.158, 5.789, 7.487], [6.004, 3.412, 11.98], [9.852, 1.128, 6.012], [3.929, 6.171, 15.543], [2.217, 2.708, 11.367], [8.248, 0.815, 6.184], [3.086, 7.684, 8.199], [8.273, 8.459, 6.165], [10.147, 2.132, 8.288], [0.854, 6.702, 14.465], [4.312, 3.341, 9.497], [3.798, 1.894, 9.005], [8.579, 1.778, 12.316], [0.618, 0.175, 11.593], [5.748, 7.174, 11.378], [9.211, 1.013, 21.4], [5.288, 9.849, 22.101], [5.045, 6.589, 19.759], [4.014, 2.707, 23.299], [5.487, 6.17, 21.788], [6.633, 9.181, 19.414], [9.569, 7.951, 20.836], [1.917, 4.326, 19.518], [8.919, 3.88, 18.117], [3.231, 9.691, 19.448], [1.181, 3.932, 17.72], [2.907, 7.732, 23.045], [6.498, 6.815, 16.452], [1.119, 4.383, 21.606], [5.381, 2.637, 21.758], [7.841, 0.97, 22.937], [0.45, 6.379, 21.588], [0.678, 0.343, 14.82], [4.661, 3.506, 16.538], [6.737, 0.548, 18.701], [2.667, 4.386, 22.908], [3.468, 9.687, 23.494], [8.997, 3.852, 21.112], [7.387, 6.67, 20.736], [0.049, 2.581, 21.865], [2.204, 0.879, 19.39], [6.086, 8.118, 22.59], [6.936, 5.957, 23.286], [3.873, 4.29, 21.263], [6.402, 4.355, 21.382], [7.033, 2.258, 12.406], [8.801, 9.491, 22.899], [1.213, 8.327, 22.136], [6.485, 7.283, 18.571], [0.672, 2.417, 19.848], [1.366, 9.578, 16.487], [4.983, 3.825, 18.405], [8.062, 7.591, 22.46], [5.096, 8.634, 15.154], [9.21, 2.64, 23.418], [0.409, 9.781, 19.516], [1.536, 2.716, 23.471], [1.638, 6.141, 23.35], [1.191, 0.724, 21.93], [2.421, 3.036, 15.283], [3.315, 7.677, 19.283], [1.244, 0.878, 17.638], [9.909, 9.04, 17.035], [10.298, 9.82, 21.337], [3.941, 7.76, 21.387], [8.529, 6.859, 18.251], [0.707, 2.313, 14.396], [6.225, 0.027, 23.676], [2.645, 4.673, 16.378], [2.11, 6.357, 20.254], [3.192, 2.644, 19.182], [10.35, 5.764, 19.656], [10.247, 7.958, 18.674], [8.404, 5.076, 19.561], [6.599, 5.038, 18.5], [7.973, 4.283, 22.784], [1.132, 8.265, 14.892], [6.504, 0.908, 21.372], [3.372, 5.153, 18.284], [8.517, 1.032, 18.069], [6.735, 2.722, 23.267], [9.366, 6.016, 22.796], [3.891, 0.91, 21.423], [4.092, 5.998, 23.308], [10.128, 2.346, 17.826], [2.766, 1.106, 23.069], [5.835, 2.25, 19.35], [8.497, 0.231, 12.753], [8.405, 10.254, 15.402], [0.862, 9.57, 13.354], [3.842, 5.733, 12.303], [9.329, 9.977, 11.068], [6.133, 9.454, 12.356], [8.563, 5.37, 16.138], [1.36, 7.491, 11.595], [1.691, 6.384, 13.15], [9.939, 2.655, 15.899], [1.636, 7.928, 17.911], [9.579, 2.63, 13.213], [5.047, 0.708, 14.572], [7.878, 8.394, 13.833], [2.505, 9.119, 12.238], [4.331, 2.54, 14.709]]}, "structure_after_r2SCAN": {"cell_angstrom": [10.5, 10.5, 29.0], "elements": "O O O Si O O O Si Si Si O O O O Si O O O O O O O O O O Si Si O O O Si Si O Si O O Si O O O Si Si Si O Si O O Si O O O O O O O O Si O Si O O Si Si O Si O Si Si O Si O O O Hf O O Hf O O Hf O O O Hf O O Hf Hf Hf O O Hf Hf O O O Hf Hf O O O O O O O Hf O Hf Hf Hf O O O O O O O Hf O O Hf O O Hf O Hf O O O Hf Hf O Hf O O O O O O O O Hf Hf O O Sr Mg Sr Mg Sr Sr Mg O O O O O O O Mg", "tags": "1001110110101101100000101001101011100010000010100111001000101100001101112212211111121222211122112122221221111212122211112211211111112121122221211111111111111111", "positions_angstrom": [[8.411, 6.721, 11.655], [8.244, 7.063, 5.324], [1.873, 1.411, 7.143], [4.839, 10.174, 15.585], [1.072, 5.731, 15.569], [2.351, 6.407, 10.336], [1.326, 9.439, 7.412], [6.988, 6.248, 11.033], [10.006, 2.748, 9.756], [7.905, 9.722, 8.619], [6.012, 0.031, 16.733], [9.821, 8.393, 6.602], [9.728, 6.599, 14.04], [1.0, 2.812, 10.292], [4.308, 3.884, 6.532], [1.789, 3.281, 12.748], [5.697, 3.176, 10.324], [9.495, 9.501, 8.949], [7.973, 9.884, 5.408], [5.726, 4.216, 5.809], [7.394, 2.097, 5.676], [3.8, 10.243, 7.637], [6.665, 4.913, 11.929], [7.485, 3.846, 7.725], [7.327, 5.847, 9.477], [7.238, 3.66, 6.112], [0.405, 1.994, 6.892], [2.968, 1.321, 11.424], [4.799, 3.492, 12.959], [1.698, 5.361, 7.879], [8.961, 7.556, 12.914], [2.68, 9.256, 8.26], [3.284, 3.853, 10.605], [2.158, 10.425, 11.211], [9.039, 1.8, 10.67], [7.784, 0.582, 7.738], [1.443, 4.853, 6.348], [3.001, 4.612, 5.838], [3.339, 10.13, 16.163], [8.394, 4.509, 5.334], [8.338, 4.94, 8.583], [3.43, 1.327, 7.533], [1.965, 6.646, 8.818], [0.536, 7.417, 8.875], [5.032, 7.288, 15.878], [4.382, 4.26, 8.136], [9.344, 4.215, 9.624], [0.031, 8.687, 8.005], [7.431, 8.528, 7.581], [2.351, 9.775, 9.742], [10.161, 8.42, 12.187], [4.636, 7.811, 17.404], [0.649, 3.451, 6.256], [0.347, 5.81, 5.545], [7.398, 9.777, 10.129], [4.195, 2.248, 6.445], [9.213, 5.822, 5.86], [9.158, 5.789, 7.487], [6.011, 3.439, 11.922], [9.852, 1.128, 6.012], [3.995, 6.18, 15.316], [2.234, 2.802, 11.317], [8.248, 0.815, 6.184], [3.086, 7.684, 8.199], [8.273, 8.459, 6.165], [10.147, 2.132, 8.288], [0.872, 6.762, 14.355], [4.338, 3.335, 9.477], [3.798, 1.894, 9.005], [8.6, 1.84, 12.28], [0.624, 0.258, 11.561], [5.769, 7.236, 11.32], [9.254, 1.044, 21.194], [5.331, 9.88, 21.895], [5.103, 6.622, 19.557], [4.057, 2.738, 23.093], [5.53, 6.201, 21.583], [6.73, 9.213, 19.184], [9.614, 7.981, 20.63], [1.96, 4.374, 19.335], [8.952, 3.866, 17.977], [3.289, 9.725, 19.233], [1.232, 3.97, 17.55], [2.95, 7.763, 22.839], [6.559, 6.842, 16.237], [1.162, 4.414, 21.4], [5.424, 2.668, 21.552], [7.884, 1.001, 22.731], [0.492, 6.41, 21.382], [0.691, 0.418, 14.732], [4.722, 3.529, 16.391], [6.808, 0.584, 18.491], [2.71, 4.416, 22.702], [3.511, 9.718, 23.288], [9.049, 3.888, 20.918], [7.435, 6.698, 20.535], [0.092, 2.612, 21.66], [2.27, 0.919, 19.233], [6.129, 8.149, 22.384], [6.979, 5.988, 23.08], [3.916, 4.321, 21.057], [6.444, 4.386, 21.176], [7.065, 2.328, 12.386], [8.844, 9.522, 22.693], [1.256, 8.358, 21.93], [6.54, 7.298, 18.355], [0.717, 2.455, 19.652], [1.408, 9.639, 16.35], [5.025, 3.871, 18.246], [8.105, 7.622, 22.254], [5.127, 8.657, 14.953], [9.253, 2.671, 23.212], [0.464, 9.815, 19.32], [1.579, 2.746, 23.265], [1.68, 6.172, 23.144], [1.234, 0.755, 21.724], [2.463, 3.038, 15.171], [3.365, 7.701, 19.078], [1.307, 0.931, 17.48], [9.946, 9.075, 16.88], [10.341, 9.851, 21.131], [3.984, 7.791, 21.181], [8.586, 6.863, 18.05], [0.734, 2.376, 14.257], [6.268, 0.058, 23.47], [2.687, 4.702, 16.209], [2.163, 6.4, 20.08], [3.25, 2.683, 19.004], [10.414, 5.774, 19.456], [10.296, 7.978, 18.48], [8.457, 5.112, 19.366], [6.652, 5.081, 18.308], [8.016, 4.314, 22.578], [1.134, 8.323, 14.776], [6.547, 0.939, 21.166], [3.414, 5.208, 18.098], [8.564, 1.058, 17.801], [6.778, 2.753, 23.061], [9.409, 6.047, 22.59], [3.934, 0.941, 21.217], [4.135, 6.029, 23.102], [10.202, 2.384, 17.645], [2.809, 1.137, 22.863], [5.906, 2.281, 19.137], [8.542, 0.302, 12.746], [8.378, 10.193, 15.279], [0.837, 9.633, 13.274], [3.883, 5.787, 12.305], [9.33, 10.042, 11.035], [6.092, 9.501, 12.267], [8.611, 5.279, 15.941], [1.387, 7.565, 11.511], [1.702, 6.445, 13.046], [10.022, 2.85, 15.748], [1.684, 7.957, 17.735], [9.602, 2.751, 13.111], [5.074, 0.719, 14.394], [7.86, 8.409, 13.672], [2.514, 9.199, 12.21], [4.358, 2.541, 14.606]]}, "run_times": ["melt and quench of 2 cells with the learned potential PET-MAD, 64 runs (160 atoms): 1,977 to 6,755 s each on 4 vCPUs (AMD EPYC, Intel Xeon).", "r²SCAN relaxation, 128 runs (160 atoms): 87 to 1,146 s each on 16 vCPUs (AMD EPYC, Intel Xeon).", "HSE06 single point, 4 runs (160 atoms): 406 to 487 s each on 16 vCPUs (AMD EPYC)."]}